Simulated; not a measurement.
{"formula": "LiYbCu2P2", "space_group": "P-3m1", "property": "relaxed structure and formation energy", "method": {"name": "r²SCAN", "program": "our DFT code", "known_error": "On compounds other than oxides and halides in our tests, it missed measured formation enthalpies by 0.06 eV per atom and volumes by 1.6% on average."}, "notes": ["A learned potential took the relaxation's first steps, and DFT finished it. No distortion of lower symmetry was looked for, except any that an order of spins or orbitals brings, so the crystal may be unstable against one.", "The values with spin–orbit coupling rest on a further run, with no atom moved and the spins started along c. All the others leave it out. In our tests on six compounds, our DFT code and VASP differed by 0.01 eV per atom on average in the coupling's effect on the formation energy.", "The hull is built from a list of measured and predicted phases of these elements, in the same method. Most of those were relaxed by a learned potential and then loosely by DFT, which in a few left the potential's cell as it was.", "In our tests the cohesive energies of 22 transition metals missed by 0.4 eV per atom on average, and a compound carries its elements' errors in proportion.", "The states at the Fermi level are averaged over about 0.1 eV.", "The formation energy is relative to bcc Li, fcc Yb, fcc Cu and black P (measured enthalpies usually start from red P or else from white P, which lies higher).", "Our list of phases has no other structure of this formula, so none was compared.", "r²SCAN binds trivalent Yb too weakly, by about 0.6 eV for each Yb atom beyond its usual error, and divalent YbCl₂ by 0.4, in our tests against measurement. It also puts Yb's filled 4f levels too high, which narrows the gap of a compound of divalent Yb or closes it."], "caution": "Some of these results are doubtful; see the notes after them.", "values": {"formation_energy_eV_per_atom": -0.828, "energy_above_hull_meV_per_atom": 0, "cohesive_energy_eV_per_atom": 3.85, "band_gap_eV": 0.0, "states_at_fermi_level_per_eV_per_atom": 0.69, "unenhanced_sommerfeld_coefficient_mJ_per_K2_per_mol_of_atoms": 1.61, "density_g_per_cm3": 6.92, "volume_Å3_per_atom": 14.76, "magnetic_order": "antiferromagnetic", "kind_of_order_is_decided_in_this_method": true, "net_moment_μB_per_formula_unit": 0.0, "formation_energy_with_spin_orbit_eV_per_atom": -0.84, "band_gap_with_spin_orbit_eV": 0.0, "states_at_fermi_level_with_spin_orbit_per_eV_per_atom": 0.98, "dimensions_of_bonding": 3, "is_polar": false, "nearest_neighbours_Å": {"Cu–P": 2.33, "Li–Cu": 2.52, "Yb–P": 2.86}, "neighbours": {"Li": "6 Cu at 2.52 Å, 6 P at 2.76 Å and 2 Yb at 3.27 Å", "Yb": "6 P at 2.86 Å, 6 Cu at 3.17 Å and 2 Li at 3.27 Å [YbP₆ octahedron]", "Cu": "4 P (3 at 2.33 and 1 at 2.62 Å), 3 Li at 2.52 Å, 3 Cu at 3.13 Å and 3 Yb at 3.17 Å [CuP₄ tetrahedron, uneven bonds, angles 102 to 116°]", "P": "4 Cu (3 at 2.33 and 1 at 2.62 Å), 3 Li at 2.76 Å and 3 Yb at 2.86 Å"}, "shortest_distances_of_other_pairs_Å": {"Li–Li": 3.96, "Yb–Yb": 3.96}, "lowest_mixture_of_other_formulas": [{"formula": "Li2CuP", "space_group": "P6_3/mmc", "share_of_atoms": 0.333, "formation_energy_eV_per_atom": -0.636, "structure_is_from": "the Materials Project"}, {"formula": "Yb2Cu3P4", "space_group": "Ibam", "share_of_atoms": 0.3, "formation_energy_eV_per_atom": -0.795, "structure_is_by_analogy": true}, {"formula": "YbCuP", "space_group": "P6_3/mmc", "share_of_atoms": 0.25, "formation_energy_eV_per_atom": -1.046, "structure_is_by_analogy": true}, {"formula": "YbCu4P2", "space_group": "P4_2/mnm", "share_of_atoms": 0.117, "formation_energy_eV_per_atom": -0.571, "structure_is_by_analogy": true}], "energy_above_that_mixture_meV_per_atom": -49}, "structure": {"cell": {"a": 3.955, "c": 6.537}, "sites": [["Li", "1a", 0, 0, 0], ["Yb", "1b", 0, 0, 0.5], ["Cu", "2d", "1/3", "2/3", 0.1642], ["P", "2d", "1/3", "2/3", 0.7641]], "relaxed_in": "r²SCAN", "before_relaxation": {"source": "a calculated one from the Materials Project", "space_group": "P-3m1", "cell": {"a": 3.983, "c": 6.609}, "sites": [["Li", "1a", 0, 0, 0], ["Yb", "1b", 0, 0, 0.5], ["Cu", "2d", "1/3", "2/3", 0.1642], ["P", "2d", "1/3", "2/3", 0.7724]]}}, "notes_on_the_results": {"notes": ["Through its 6 P, Li shares faces with 2 Yb and 6 Cu, edges with 6 Li, and corners with 12 Yb and 6 Cu. Through its 6 P, Yb shares faces with 2 Li, edges with 6 Yb and 6 Cu, and corners with 12 Li and 12 Cu. Through its 4 P, Cu shares faces with 3 Li, edges with 3 Yb and 3 Cu, and corners with 3 Li, 6 Yb and 6 Cu (Cu–P–Cu 116°).", "The relaxed crystal is itself among the listed phases, one from the Materials Project, and the Materials Project or the COD lists a sample in its space group.", "DFT often gives a metal weak moments that the real one lacks, so this one's may not be real.", "Spin–orbit coupling's change in the states at the Fermi level is so large that it may come from a sharp peak in the density of states, and is then unreliable.", "Spin–orbit coupling takes its largest spin moment from 0.38 to 0.23 μB."]}, "run_times": {"relaxation_and_ground_state": ["Our DFT code, r²SCAN single point, 7 runs: from 14 s (6 atoms, 450 k-points, light settings) to 2.5 min (6 atoms, 1,352 k-points, spin-polarised) on 4 vCPUs, summing to 5.8 min.", "Our DFT code, r²SCAN single point, 4 runs (spin-polarised): from 28 s (6 atoms, 1,536 k-points) to 57 s (12 atoms, 768 k-points) on 16 vCPUs (AMD EPYC), summing to 3.0 min.", "Our DFT code, r²SCAN relaxation (6 atoms, 450 k-points, spin-polarised, 6 steps): 59 s on 16 vCPUs (AMD EPYC).", "Our DFT code, r²SCAN single point with band energies (12 atoms, 768 k-points, bands at 336 k-points, spin-polarised): 91 s on 16 vCPUs (AMD EPYC).", "Our DFT code, r²SCAN single point with density of states (12 atoms, 108 k-points, 864-point k-mesh for the density of states, spin-polarised): 29 s on 16 vCPUs (AMD EPYC).", "Our DFT code, r²SCAN+SOC single point with density of states (12 atoms, 108 k-points, 864-point k-mesh for the density of states): 5.3 min on 16 vCPUs (AMD EPYC).", "Together these used 3.4 vCPU-hours."]}}